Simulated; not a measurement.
{"layers_of": "CoCp", "formula": "CoC5H5", "series": "Only the coverage changes.", "abbreviations": {"Cp": "cyclopentadienyl, C5H5"}, "face": "CoSi₂(110)", "about": "Part of a network of reactions for the thermal atomic layer deposition of CoSi2 on itself. The slab was cut from the crystal at rev-vdW-DF2's lattice (a = 5.349 Å), and is 7.6 Å thick, with its lowest 60% of atoms held and Co and Si outermost. In rev-vdW-DF2 its surface energy is 16% above that of the lowest face that was tried, (111), at chemical potentials midway between those of the film's equilibria with its two neighbouring solids. In rev-vdW-DF2's tests of this slab with Cl, CO and an adatom, a finer k-mesh than the energies' moved an energy of adsorption by up to 0.03 eV (1.8%), a wider cell (where the site was the same) by 0.02 eV (1.3%), and more held layers by 0.03 eV (1.8%), where the percentages are of those energies' mean size.", "method": "Plane-wave PAW DFT in our DFT code. rev-vdW-DF2 made the structures and vibrations, from starts that learned potentials proposed, and r²SCAN+rVV10, optB88-vdW and RPBE are single points on those structures. optB88-vdW is close kin to rev-vdW-DF2, so their agreement shows little. RPBE has no dispersion, so it binds large fragments too weakly, to the slab and to each other. A star marks what is adsorbed. Energies are electronic, with no zero-point energy unless they say so. PET-MAD ran with D3 dispersion. The slab is Co40Si80, with its lowest 72 atoms held, in a cell of 1.62 nm² by 27.5 Å, with a dipole correction. Its k-mesh is 2×2 shifted for structures and 2×2 shifted for energies, which are extrapolated from a Gaussian smearing of 0.2 eV. Each energy had a search for lower electronic states. rev-vdW-DF2's also tested for a magnet, and the other methods have spin only where it found one. Each layer is the lowest that was found with every copy whole and touching the slab, and with no atom of the slab over about 1.8 Å from its site. It has to repeat with the cell, so an order that doesn't fit is missed. Copies may not come within bonding distance, of about 1.25 single bonds, except by metal, Si or B atoms, or as bare P. Nothing here tests a layer against breaking up, or against a compound of the film. The cell holds only a few copies, and some counts can't pack evenly in it. So where the binding jumps, and by how much, depends on the cell as well as on the ligand. ", "known_errors": ["Against 9 binding energies of H, O and small molecules on Ru, Rh and Ir, derived from measurements, the mean absolute error was 0.33 eV (29% of the mean size) in rev-vdW-DF2, 0.49 (43%) in r²SCAN+rVV10, 0.33 (29%) in optB88-vdW and 0.29 (25%) in RPBE. In rev-vdW-DF2, all of them were too strong. RPBE's error is mostly that of NH₃ and two alkanes, which it binds too weakly or not at all. In rev-vdW-DF2, 7 differences between them of over 0.2 eV (0.61 on average) were 25% off, and 100% had the right sign. So rev-vdW-DF2 missed our pass mark (0.2 eV and 25%, with differences under 50% off and 85% right in sign). Trends between faces are barely tested. No measured case had a halogen, a precursor or a large ligand, or was on Mo or a compound.", "Against the 7 densest layers seen in vacuum on Ru and Rh, the mean absolute error was 0.10 of a layer (17% of the mean size) in rev-vdW-DF2, 0.14 (23%) in r²SCAN+rVV10, 0.10 (17%) in optB88-vdW and 0.08 (14%) in RPBE. Ours end where one more molecule binds by under 30 kT, partly at assumed temperatures, and Cl's and Br's were 56% and 31% too dense in rev-vdW-DF2, though slow sticking may limit the measured ones. Against 2 measured falls of binding with coverage on Ru, the mean absolute error was 0.18 eV (41% of the mean size) in rev-vdW-DF2, 0.15 (34%) in r²SCAN+rVV10, 0.18 (40%) in optB88-vdW and 0.07 (16%) in RPBE. So rev-vdW-DF2 met our pass mark (20% in the layers, and 0.2 eV and 50% in the falls). No measured case was of a large ligand, or on Mo or a compound.", "For 42 random fragments and faces, a search twice as long from another seed differed by 0.010 eV a copy on average over 216 counts (4% of their mean change with coverage), and 0.24 at worst, where no atom of the slab had moved by over 0.8 Å. Where one had, it was 0.037 eV a copy on average over 69 counts (11% of their mean change with coverage), and 0.23 at worst.", "In 54 random cases with no spin in the narrower cells, VASP's r²SCAN+rVV10 gave the changes in a copy's mean energy with coverage within 0.011 eV of this program's on average (2.4% of their mean size), and 0.05 eV at worst."], "search": "At each count the learned potential PET-MAD began 64 to 96 relaxations, of ordered and random arrangements and of changes to the lowest. Another learned potential also ranked the lowest, with short anneals. DFT relaxed up to 5 of each count, and a lower one may exist.", "reaction": "Co(solid) + 5 CH4(g) → Co(Cp)* + 7.5 H2(g)", "how_to_read": "A further copy's energy is the mean for those added since the row before. Structures have z from the clean slab's highest atom, and leave out H. Distances between copies leave out H.", "clean_face_in_rev-vdW-DF2": {"sides_Å": [[13.1, 0.0], [-4.37, 12.35]], "repeats_of_its_smallest_cell": 8, "work_function_eV": 5.1, "highest_atoms_Å": "Co 7.64 6.18 -1.94; Co 1.09 6.18 -1.94; Co 5.46 3.09 -1.93; Co 9.83 0.00 -1.94; Co -1.09 3.09 -1.93; Co 3.28 0.00 -1.93; Co 3.28 9.26 -1.94; Co -3.28 9.26 -1.93; Si 9.84 6.94 -1.88; Si 3.29 6.94 -1.88; Si 7.66 3.85 -1.88; Si 12.02 0.76 -1.88; Si 1.10 3.85 -1.88; Si 5.47 0.76 -1.88; Si 5.47 10.03 -1.88; Si -1.08 10.03 -1.88; Si 7.63 8.50 -1.88; Si 1.08 8.50 -1.88; Si 5.45 5.41 -1.88; Si 9.81 2.32 -1.88; Si -1.10 5.41 -1.88; Si 3.26 2.33 -1.88; Si 3.26 11.59 -1.88; Si -3.29 11.59 -1.88; Co 6.55 9.26 0.00; Co 0.00 9.26 0.00; Co 4.37 6.18 0.00; Co 8.74 3.09 0.00; Co -2.18 6.18 0.00; Co 2.18 3.09 0.00; Co 6.55 0.00 0.00; Co 0.00 0.00 0.00; Si 6.56 6.94 -0.04; Si 0.01 6.94 -0.04; Si 4.38 3.86 -0.04; Si 8.75 0.76 -0.04; Si 10.93 3.85 -0.04; Si 2.19 0.77 -0.05; Si 2.20 10.03 -0.04; Si 8.75 10.03 -0.04; Si 8.72 5.41 -0.04; Si 2.17 5.42 -0.04; Si 6.54 2.32 -0.04; Si 6.54 11.59 -0.04; Si -0.01 2.32 -0.04; Si 0.00 11.58 -0.05; Si 4.35 8.50 -0.04; Si -2.20 8.50 -0.04"}, "layers": [{"copies": 1, "per_nm²": 0.6, "each_further_copy_eV": {"rev-vdW-DF2": 4.24, "r²SCAN+rVV10": 4.88, "optB88-vdW": 4.24, "RPBE": 5.42, "range": "1.18 eV, 25% of their mean size (0.64 eV without RPBE)", "signs": "agree"}, "in_rev-vdW-DF2": {"copies_by_their_bonds": {"Co to 2 Co and 2 Si": 1}, "bonds_to_the_slab_Å": {"Co–Co": "2.51 to 2.52", "Co–Si": "2.18 to 2.19"}, "mean_bader_charge_e": -0.1, "work_function_eV": 4.63, "largest_move_of_a_slab_atom_Å": 0.1, "structure_Å": "Co 5.45 7.72 1.63; C 5.21 8.91 3.31; C 6.51 8.31 3.31; C 6.33 6.88 3.31; C 4.93 6.61 3.29; C 4.24 7.86 3.30"}}, {"copies": 2, "per_nm²": 1.2, "each_further_copy_eV": {"rev-vdW-DF2": 4.21, "r²SCAN+rVV10": 4.9, "optB88-vdW": 4.19, "RPBE": 5.46, "range": "1.27 eV, 27% of their mean size (0.71 eV without RPBE)", "signs": "agree"}, "mean_of_all_copies_eV": {"rev-vdW-DF2": 4.22, "r²SCAN+rVV10": 4.89, "optB88-vdW": 4.22, "RPBE": 5.44}, "in_rev-vdW-DF2": {"copies_by_their_bonds": {"Co to 2 Co and 2 Si": 2}, "bonds_to_the_slab_Å": {"Co–Co": "2.51 to 2.52", "Co–Si": "2.18 to 2.19"}, "to_the_nearest_other_copy_Å": "4.37", "mean_bader_charge_e": -0.15, "work_function_eV": 4.37, "largest_move_of_a_slab_atom_Å": 0.1, "structure_Å": "Co 7.66 10.81 1.63; C 8.14 9.69 3.29; C 6.75 10.00 3.30; C 6.62 11.42 3.31; C 7.93 11.99 3.30; C 8.88 10.92 3.29; Co 9.83 4.62 1.63; C 11.05 4.56 3.29; C 10.27 5.76 3.30; C 8.89 5.38 3.31; C 8.82 3.95 3.30; C 10.15 3.44 3.29"}}, {"copies": 3, "per_nm²": 1.9, "each_further_copy_eV": {"rev-vdW-DF2": 4.27, "r²SCAN+rVV10": 4.94, "optB88-vdW": 4.25, "RPBE": 5.56, "range": "1.31 eV, 28% of their mean size (0.69 eV without RPBE)", "signs": "agree"}, "mean_of_all_copies_eV": {"rev-vdW-DF2": 4.24, "r²SCAN+rVV10": 4.91, "optB88-vdW": 4.23, "RPBE": 5.48}, "in_rev-vdW-DF2": {"copies_by_their_bonds": {"Co to 2 Co and 2 Si": 3}, "bonds_to_the_slab_Å": {"Co–Co": "2.50 to 2.52", "Co–Si": "2.19 to 2.20"}, "to_the_nearest_other_copy_Å": "4.31 to 4.32", "mean_bader_charge_e": -0.17, "work_function_eV": 4.23, "largest_move_of_a_slab_atom_Å": 0.11, "structure_Å": "Co 1.09 1.53 1.64; C 1.67 2.61 3.31; C 0.25 2.42 3.31; C -0.01 1.01 3.30; C 1.25 0.33 3.30; C 2.29 1.32 3.31; Co -1.07 7.73 1.62; C 0.13 8.00 3.28; C -0.94 8.95 3.29; C -2.17 8.23 3.31; C -1.87 6.83 3.31; C -0.45 6.68 3.29; Co 5.46 7.71 1.64; C 5.61 6.49 3.30; C 4.37 7.20 3.31; C 4.66 8.61 3.32; C 6.09 8.76 3.30; C 6.67 7.46 3.29"}}, {"copies": 4, "per_nm²": 2.5, "each_further_copy_eV": {"rev-vdW-DF2": 4.22, "r²SCAN+rVV10": 4.92, "optB88-vdW": 4.18, "RPBE": 5.58, "range": "1.40 eV, 30% of their mean size (0.74 eV without RPBE)", "signs": "agree"}, "mean_of_all_copies_eV": {"rev-vdW-DF2": 4.24, "r²SCAN+rVV10": 4.91, "optB88-vdW": 4.21, "RPBE": 5.5}, "in_rev-vdW-DF2": {"copies_by_their_bonds": {"Co to 2 Co and 2 Si": 4}, "bonds_to_the_slab_Å": {"Co–Co": "2.48 to 2.52", "Co–Si": "2.20"}, "to_the_nearest_other_copy_Å": "4.27 to 4.29", "mean_bader_charge_e": -0.19, "work_function_eV": 4.16, "largest_move_of_a_slab_atom_Å": 0.1, "structure_Å": "Co 1.07 1.52 1.63; C 1.72 2.55 3.32; C 0.29 2.47 3.29; C -0.09 1.09 3.28; C 1.11 0.31 3.30; C 2.22 1.21 3.33; Co -1.08 7.74 1.63; C 0.06 8.12 3.31; C -1.08 8.98 3.29; C -2.25 8.15 3.29; C -1.83 6.78 3.31; C -0.40 6.77 3.33; Co 5.44 7.70 1.63; C 5.47 6.49 3.31; C 4.27 7.27 3.28; C 4.64 8.65 3.29; C 6.07 8.73 3.32; C 6.58 7.39 3.33; Co 7.66 1.57 1.63; C 7.70 2.82 3.28; C 6.51 2.02 3.30; C 6.91 0.64 3.32; C 8.34 0.59 3.33; C 8.83 1.94 3.30"}}, {"copies": 5, "per_nm²": 3.1, "each_further_copy_eV": {"rev-vdW-DF2": 6.41, "r²SCAN+rVV10": 7.18, "optB88-vdW": 6.37, "RPBE": 8.7, "range": "2.33 eV, 33% of their mean size (0.81 eV without RPBE)", "signs": "agree"}, "mean_of_all_copies_eV": {"rev-vdW-DF2": 4.67, "r²SCAN+rVV10": 5.36, "optB88-vdW": 4.64, "RPBE": 6.14}, "in_rev-vdW-DF2": {"copies_by_their_bonds": {"Co to 2 Co and 2 Si": 4, "Co to 2 Si": 1}, "bonds_to_the_slab_Å": {"Co–Co": "2.41 to 2.81", "Co–Si": "2.18 to 2.39"}, "to_the_nearest_other_copy_Å": "3.15 to 3.46", "mean_bader_charge_e": -0.16, "work_function_eV": 4.08, "largest_move_of_a_slab_atom_Å": 0.15, "structure_Å": "Co -1.04 -1.32 1.66; C -1.91 -0.26 3.22; C -2.09 -1.66 3.40; C -0.79 -2.27 3.47; C 0.18 -1.23 3.32; C -0.51 0.01 3.16; Co 4.14 1.19 1.33; C 3.78 0.15 3.06; C 3.01 1.35 3.06; C 3.91 2.46 3.03; C 5.24 1.95 3.00; C 5.17 0.52 3.01; Co 9.74 4.37 1.71; C 9.59 5.02 3.68; C 8.57 4.06 3.41; C 9.21 2.84 3.01; C 10.62 3.06 3.04; C 10.86 4.40 3.46; Co -0.75 7.88 1.70; C 0.18 6.86 3.25; C -1.03 7.42 3.74; C -0.98 8.83 3.57; C 0.28 9.16 2.97; C 1.00 7.94 2.78; Co 5.30 7.40 1.74; C 4.13 6.26 3.02; C 4.31 7.53 3.64; C 5.71 7.73 3.84; C 6.40 6.60 3.32; C 5.43 5.68 2.83"}}, {"copies": 6, "per_nm²": 3.7, "each_further_copy_eV": {"rev-vdW-DF2": 6.11, "r²SCAN+rVV10": 6.61, "optB88-vdW": 6.05, "RPBE": 8.24, "range": "2.19 eV, 32% of their mean size (0.56 eV without RPBE)", "signs": "agree"}, "mean_of_all_copies_eV": {"rev-vdW-DF2": 4.91, "r²SCAN+rVV10": 5.57, "optB88-vdW": 4.88, "RPBE": 6.49}, "in_rev-vdW-DF2": {"copies_by_their_bonds": {"Co to 1 Co and 2 Si": 4, "Co to 2 Co and 2 Si": 2}, "bonds_to_the_slab_Å": {"Co–Co": "2.36 to 2.53", "Co–Si": "2.17 to 2.29"}, "to_the_nearest_other_copy_Å": "3.05 to 3.06", "mean_bader_charge_e": -0.16, "work_function_eV": 4.09, "largest_move_of_a_slab_atom_Å": 0.17, "structure_Å": "Co -1.39 7.43 1.78; C -0.84 6.83 3.83; C -1.59 8.03 3.89; C -2.82 7.81 3.24; C -2.86 6.45 2.80; C -1.61 5.85 3.14; Co 0.93 1.14 1.74; C 1.98 0.45 3.44; C 1.05 1.44 3.89; C -0.25 1.04 3.50; C -0.15 -0.22 2.85; C 1.23 -0.60 2.81; Co 1.18 10.75 1.67; C 2.41 9.74 2.94; C 1.07 9.42 3.24; C 0.39 10.63 3.59; C 1.33 11.70 3.49; C 2.59 11.14 3.09; Co 3.19 4.69 1.67; C 3.99 4.81 3.58; C 3.06 3.74 3.49; C 1.79 4.28 3.10; C 1.96 5.69 2.95; C 3.31 6.02 3.24; Co 7.81 1.94 1.74; C 7.54 3.67 2.83; C 6.79 2.63 3.46; C 7.72 1.63 3.89; C 9.02 2.02 3.48; C 8.92 3.30 2.84; Co 5.76 8.01 1.78; C 7.23 8.99 2.80; C 5.98 9.60 3.14; C 5.21 8.62 3.83; C 5.95 7.42 3.89; C 7.19 7.63 3.24"}}, {"copies": 7, "per_nm²": 4.3, "each_further_copy_eV": {"rev-vdW-DF2": 7.1, "r²SCAN+rVV10": 8.14, "optB88-vdW": 7.16, "RPBE": 9.65, "range": "2.55 eV, 32% of their mean size (1.04 eV without RPBE)", "signs": "agree"}, "mean_of_all_copies_eV": {"rev-vdW-DF2": 5.22, "r²SCAN+rVV10": 5.94, "optB88-vdW": 5.2, "RPBE": 6.94}, "in_rev-vdW-DF2": {"copies_by_their_bonds": {"Co to 2 Co and 2 Si": 4, "Co to 1 Co and 3 Si": 1, "Co to 4 Co and 6 Si": 1, "Co to 1 Co and 2 Si": 1}, "bonds_to_the_slab_Å": {"Co–Co": "2.39 to 2.74", "Co–Si": "2.12 to 2.85"}, "to_the_nearest_other_copy_Å": "2.93 to 3.13", "mean_bader_charge_e": -0.19, "work_function_eV": 4.15, "largest_move_of_a_slab_atom_Å": 0.3, "structure_Å": "Co 5.18 8.08 1.75; C 5.20 9.48 3.36; C 4.03 9.56 2.55; C 3.35 8.30 2.62; C 4.12 7.45 3.46; C 5.26 8.17 3.92; Co 7.19 4.79 1.38; C 6.55 5.21 3.33; C 6.75 3.80 3.22; C 8.09 3.57 2.81; C 8.74 4.84 2.70; C 7.78 5.86 3.02; Co 8.09 10.72 1.75; C 9.95 10.77 2.59; C 9.29 9.54 2.93; C 8.16 9.86 3.72; C 8.08 11.28 3.85; C 9.18 11.84 3.15; Co 1.06 11.14 1.70; C 1.18 12.89 2.72; C -0.10 12.28 2.94; C 0.12 11.04 3.60; C 1.52 10.88 3.79; C 2.17 12.02 3.25; Co 11.97 7.58 1.71; C 11.82 8.09 3.81; C 11.11 6.88 3.54; C 12.02 5.95 2.97; C 13.30 6.60 2.87; C 13.16 7.92 3.39; Co 10.89 1.63 0.13; C 9.85 0.63 2.93; C 10.89 1.43 2.30; C 11.22 2.45 3.28; C 10.45 2.28 4.40; C 9.59 1.15 4.19; Co 3.07 4.25 1.84; C 2.23 2.68 2.87; C 1.46 3.86 3.09; C 2.28 4.78 3.82; C 3.53 4.17 4.04; C 3.51 2.89 3.45"}}, {"copies": 8, "per_nm²": 4.9, "each_further_copy_eV": {"rev-vdW-DF2": 9.14, "r²SCAN+rVV10": 9.55, "optB88-vdW": 8.88, "RPBE": 10.52, "range": "1.64 eV, 17% of their mean size (0.67 eV without RPBE)", "signs": "agree"}, "mean_of_all_copies_eV": {"rev-vdW-DF2": 5.71, "r²SCAN+rVV10": 6.39, "optB88-vdW": 5.66, "RPBE": 7.39}, "in_rev-vdW-DF2": {"copies_by_their_bonds": {"Co to 2 Co and 2 Si": 4, "Co to 4 Co and 6 Si": 2, "Co to 1 Co and 4 Si": 2}, "bonds_to_the_slab_Å": {"Co–Co": "2.41 to 2.80", "Co–Si": "2.18 to 2.77"}, "to_the_nearest_other_copy_Å": "2.98 to 3.01", "mean_bader_charge_e": -0.21, "work_function_eV": 4.52, "moment_of_the_cell_μB": 2.92, "largest_move_of_a_slab_atom_Å": 0.35, "structure_Å": "Co -1.14 7.43 1.72; C -2.36 7.06 3.39; C -1.21 7.76 3.83; C -0.05 7.02 3.46; C -0.49 5.83 2.79; C -1.92 5.86 2.74; Co 3.15 4.37 1.78; C 3.75 4.69 3.83; C 4.44 3.61 3.24; C 3.45 2.65 2.83; C 2.16 3.18 3.14; C 2.35 4.45 3.77; Co 7.59 1.25 1.72; C 6.38 0.88 3.40; C 7.54 1.59 3.83; C 8.69 0.84 3.45; C 8.24 -0.35 2.79; C 6.81 -0.31 2.74; Co 7.51 10.55 1.78; C 6.72 10.63 3.77; C 8.12 10.88 3.83; C 8.80 9.78 3.24; C 7.82 8.83 2.83; C 6.53 9.36 3.15; Co -2.06 10.95 0.10; C -0.69 10.75 2.97; C -1.45 11.58 1.99; C -2.36 12.37 2.85; C -2.10 12.11 4.16; C -1.06 11.10 4.23; Co 2.26 8.18 1.32; C 3.39 7.74 3.72; C 2.86 8.99 3.21; C 2.06 9.53 4.30; C 2.09 8.66 5.36; C 2.90 7.53 5.00; Co 6.68 4.77 0.10; C 8.04 4.58 2.97; C 7.28 5.41 1.99; C 6.37 6.20 2.85; C 6.63 5.94 4.16; C 7.66 4.93 4.23; Co -2.11 2.01 1.32; C -0.98 1.57 3.72; C -1.50 2.81 3.21; C -2.32 3.36 4.30; C -2.28 2.48 5.36; C -1.47 1.36 5.00"}}], "denser_layers": "With 9 copies PET-MAD's relaxations left no such layer: two copies came within bonding distance (18 starts); a copy rose out of contact with the slab (10 starts); a copy broke up (4 starts). DFT didn't try that count. Beyond 7 in the cell further copies bind over 3.5 eV more weakly than a lone one in rev-vdW-DF2, so those rows are forced packings. A real layer may saturate well before that.", "whether_the_methods_agree_on_further_copies": {"margin_eV": 0.05, "on_each_member's_sign": {"agree": 8, "disagree": 0}, "on_each_pair's_order": {"agree": 22, "disagree": 1, "too_close_to_tell": 5}}, "run_times": ["a search for a fragment's layers with the learned potential PET-MAD (230 atoms): 9,947 s on 16 vCPUs (AMD EPYC).", "anneals by molecular dynamics, and relaxations with a learned potential, and not DFT, 8 runs (131 to 208 atoms): 106 to 152 s each on one shared H100.", "relaxations with a learned potential, and not DFT, 8 runs (131 to 208 atoms): 2 to 7 s each on one shared H100.", "rev-vdW-DF2 relaxation of a slab in our DFT code, 34 runs (120 to 208 atoms): 55 to 4,604 s each on 16 vCPUs (AMD EPYC, Intel Xeon).", "rev-vdW-DF2 single point on a slab in our DFT code, with a search for lower electronic states, 10 runs (120 to 208 atoms): 70 to 1,376 s each on 16 vCPUs (AMD EPYC, Intel Xeon).", "r²SCAN+rVV10 single point on a slab in our DFT code, with a search for lower electronic states, 9 runs (120 to 208 atoms): 195 to 1,797 s each on 16 vCPUs (AMD EPYC, Intel Xeon).", "optB88-vdW single point on a slab in our DFT code, with a search for lower electronic states, 9 runs (120 to 208 atoms): 33 to 688 s each on 16 vCPUs (AMD EPYC, Intel Xeon).", "RPBE single point on a slab in our DFT code, with a search for lower electronic states, 9 runs (120 to 208 atoms): 38 to 889 s each on 16 vCPUs (AMD EPYC, Intel Xeon)."]}